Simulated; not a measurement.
{"subject": "Diffusion of one Zr adatom at an A step (with a square microfacet) of Al(111)", "series": ["Adatoms at an A step (with a square microfacet) of Al(111), in which the adatom changes", "Zr adatoms at an A step (with a square microfacet) of metals' close-packed faces, in which the substrate's metal changes"], "substrate": "The cell has Al₈₀ and one adatom, in 11.28 × 11.63 Å at 90°, and is 24.7 Å high. It was cut from the fcc crystal (a = 3.990 Å in r²SCAN+rVV10), with close-packed rows along x, and its lowest 40 atoms are held. The slab is the vicinal (3 2 2) face, whose straight steps have no kinks and lie only four or five rows apart. The clean slab was relaxed in each semilocal method, also from one random shake, which found nothing lower by over 0.02 eV. No other reconstruction was tried, whatever the real face does.", "method": {"r²SCAN+rVV10": "Plane-wave PAW in the DFT code, with a cutoff of 450 eV (the middle of a smooth one), 3 × 3 k-points centred on Γ, Gaussian smearing of 0.15 eV extrapolated to zero, and a dipole correction. Spin is collinear, with a free moment. Each site and saddle is converged to 0.03 eV/Å on DFT's own forces, and each saddle's DFT curvature along its path is negative or nearly zero, unless a doubt says otherwise. Forces had an SCF tolerance of 1e-6 eV an atom, which is looser than the default. Each energy had the default, and the program's search for lower electronic states.", "PBEsol": "Converged in the same way at its own lattice constant (+0.6%), with a cutoff of 420 eV. Its points began at r²SCAN+rVV10's, and it had no search of its own for other sites or paths.", "RPBE": "Converged in the same way at its own lattice constant (+1.9%), with a cutoff of 420 eV. Its points began at r²SCAN+rVV10's, and it had no search of its own for other sites or paths.", "search": "The learned potential PET-MAD-S v1.6.0, corrected to this case's 40 r²SCAN+rVV10 points, proposed the structures. From 19 unlike places it found 5 sites and traced 8 paths between sites, and 2 exchanges with one surface atom, of which DFT followed the lowest if it came within about 0.6 eV of the hops. Every energy here is DFT's, but which sites a saddle joins, and the stability of each point in other directions, rest on that corrected potential.", "left_out": "The energies have no zero-point or thermal part, and no spin–orbit coupling. The cell is neutral, and the surface has no defects but those named."}, "known_errors": ["Against 5 measured barriers along steps, r²SCAN+rVV10's median error is 35% (0.27 eV), and against 10 measured Ehrlich–Schwoebel barriers it is 0.15 eV (120% of their mean size), with 0.68 eV the worst. PBEsol's are 39% and 136%, and RPBE's 30% and 98%. Always guessing the median measured value would err by 18% and 0.05 eV (44%), so both miss our marks. It was noticed afterwards that one measured descent probably counts from a trap at the step's brink. Counted so, r²SCAN+rVV10's median error falls to 0.10 eV (85%), which still misses. Real steps have kinks, at which descent can be easier. On flat faces, mostly of metals, r²SCAN+rVV10's barriers have a median error of 26% against 87 measurements, which misses our mark of 20%.", "Against 26 measured adsorption energies of metal atoms, nearly all on metals, r²SCAN+rVV10's median error is 26% (0.53 eV; always guessing the measured median gives 15%), and it binds too strongly in 21. That misses our mark of 10%.", "A harder search from other starts, begun on another potential, was made for 7 random cases of this sort (1 slower one had not ended, and may do worse). It changed none of 27 barriers by over 0.03 eV, and 1 more had a value in only one of the searches. Rearranged structures are only met by chance, and it met one over 0.1 eV below the usual search's lowest in none of those cases.", "In 4 random cases at steps, one more layer with a finer k-mesh and more vacuum changed barriers by a mean of 0.02 eV (4% of their mean size) and at most 0.05 eV, and adsorption energies by a mean of 0.01 eV (1% or less of their mean size) and at most 0.01 eV. It changed one case's Ehrlich–Schwoebel barriers by more, from +0.09 to -0.06 eV by a hop, and from -0.07 to -0.16 by exchange. Wider terraces weren't tried. "], "meanings": "An adsorption energy is from the clean slab and the free atom, and is negative where the atom binds. The terrace's hop runs along the step, between the first and second rows behind the edge's own, though here its highest saddle lies between the second and the third in PBEsol. A barrier for descending counts from the lowest site at the brink, or from the terrace's if the brink has none. An Ehrlich–Schwoebel barrier is the descent's saddle less that of the terrace's hop. In an exchange the adatom takes the place of an atom of the edge, and pushes it out to the step's foot. Exchange on the terrace and along the foot isn't covered, though on some (100) faces it is the terrace's easier move.", "doubts": ["Some of these results are doubtful; see the notes after them."], "energies_eV": {"barrier for hopping on the terrace": {"r²SCAN+rVV10": 0.146, "PBEsol": 0.153, "RPBE": 0.092}, "barrier for hopping along the step's foot": {"r²SCAN+rVV10": 0.304, "PBEsol": 0.258, "RPBE": 0.252}, "barrier for descending by a hop": {"r²SCAN+rVV10": 1.323, "PBEsol": 1.341, "RPBE": 1.174}, "Ehrlich–Schwoebel barrier, by a hop": {"r²SCAN+rVV10": 1.177, "PBEsol": 1.188, "RPBE": 1.082}, "barrier for descending by exchange": {"r²SCAN+rVV10": 0.199, "PBEsol": 0.184, "RPBE": 0.13}, "Ehrlich–Schwoebel barrier, by exchange": {"r²SCAN+rVV10": 0.053, "PBEsol": 0.031, "RPBE": 0.038}, "energy at the step's foot, from the terrace": {"r²SCAN+rVV10": -1.258, "PBEsol": -1.177, "RPBE": -1.11}, "adsorption energy at the step's foot": {"r²SCAN+rVV10": -5.295, "PBEsol": -6.048, "RPBE": -5.024}, "adsorption energy in the rearranged structure": {"r²SCAN+rVV10": -6.414}}, "agreement_between_methods": ["The barrier for hopping along the step's foot spans 0.052 eV among these 3 methods, or 19% of their mean size.", "The adsorption energy at the step's foot spans 1.024 eV among these 3 methods, or 19% of their mean size.", "Of descent by a hop and descent by exchange, descent by exchange is lower in r²SCAN+rVV10, PBEsol and RPBE.", "They agree on the sign of each energy that more than one of them gives."], "rates_per_second": {"about": "At 25, 100, 250 and 400 °C, for crossing one copy of that saddle from the site that its barrier counts from, by transition-state theory with no tunnelling or recrossing. Every method takes r²SCAN+rVV10's prefactors, which treat the adatom alone, on a held slab, as a quantum harmonic oscillator. The prefactors haven't been checked against measurements, and an error of 0.1 eV in a barrier changes a rate 49-fold at 25 °C and 5.6-fold at 400 °C.", "hopping on the terrace": {"prefactor": "2.1e12, 2.1e12, 2.1e12, 2.1e12 (from vibrations of 2.0, 2.2 and 6.4 THz at the site, and 2.6 and 5.3 THz across the saddle)", "note": "The barrier is under 3 kT from 100 °C in RPBE, and from 400 °C in r²SCAN+rVV10 and PBEsol. The motion is then no longer by separate hops, and the rate is only a scale.", "r²SCAN+rVV10": "7.1e9, 2.2e10, 8.1e10, 1.7e11", "PBEsol": "5.4e9, 1.8e10, 6.9e10, 1.5e11", "RPBE": "5.8e10, 1.2e11, 2.7e11, 4.2e11", "fastest_over_slowest": "11, 6.7, 3.9, 2.9"}, "hopping along the step's foot": {"prefactor": "2.7e12, 2.7e12, 2.7e12, 2.7e12 (from vibrations of 2.8, 4.1 and 5.1 THz at the site, and 4.1 and 5.3 THz across the saddle)", "r²SCAN+rVV10": "2.0e7, 2.1e8, 3.2e9, 1.4e10", "PBEsol": "1.2e8, 8.8e8, 8.8e9, 3.1e10", "RPBE": "1.5e8, 1.1e9, 1.0e10, 3.5e10", "fastest_over_slowest": "7.6, 5, 3.2, 2.5"}, "descending by a hop": {"prefactor": "2.0e12, 2.0e12, 2.0e12, 2.0e12 (from vibrations of 2.0, 2.2 and 6.4 THz at the site, and 3.5 and 4.0 THz across the saddle)", "r²SCAN+rVV10": "8.8e-11, 2.7e-6, 3.6e-1, 2.5e2", "PBEsol": "4.4e-11, 1.6e-6, 2.4e-1, 1.8e2", "RPBE": "2.9e-8, 2.8e-4, 9.8e0, 3.3e3", "fastest_over_slowest": "6.7e2, 1.8e2, 41, 18"}, "descending by exchange": {"prefactor": "2.1e12, 2.1e12, 2.1e12, 2.1e12 (assumed to be that for hopping on the terrace, so these rates may be tenfold off or more)", "note": "The barrier is under 3 kT from 250 °C in RPBE. The motion is then no longer by separate hops, and the rate is only a scale.", "r²SCAN+rVV10": "9.0e8, 4.2e9, 2.5e10, 6.6e10", "PBEsol": "1.6e9, 6.8e9, 3.5e10, 8.6e10", "RPBE": "1.3e10, 3.6e10, 1.2e11, 2.2e11", "fastest_over_slowest": "15, 8.5, 4.6, 3.3"}}, "sites_and_saddles_in_r²SCAN+rVV10": {"terrace site": {"nearest_neighbours_A": "1 Al at 2.48", "distance_beyond_the_edge's_row_A": -4.8, "height_over_the_edge's_row_A": 1.76, "most_displaced_atom_of_the_slab": "Al, by 0.72 Å", "adatom's_Hirshfeld_moment_muB": 0.0, "change_in_the_work_function_eV": -0.48, "atoms_around_the_adatom_A": "Zr 0.00 0.00 0.00; Al 0.00 -0.46 -2.43; Al 1.36 2.00 -1.92; Al -1.37 2.00 -1.92; Al 1.36 -2.58 -1.07; Al -1.36 -2.58 -1.07; Al 2.74 -0.28 -1.52; Al -2.74 -0.28 -1.52"}, "saddle on the terrace": {"energy_over_the_terrace_site_eV": 0.146, "nearest_neighbours_A": "1 Al at 2.62, 1 Al at 2.67, 1 Al at 2.80, 1 Al at 3.05", "distance_beyond_the_edge's_row_A": -5.11, "height_over_the_edge's_row_A": 1.95, "most_displaced_atom_of_the_slab": "Al, by 0.36 Å", "adatom's_Hirshfeld_moment_muB": 0.75, "cell's_moment_muB": 0.72, "change_in_the_work_function_eV": -0.59, "adatom's_rough_share_of_the_motion_along_the_path": 0.53, "atoms_around_the_adatom_A": "Zr 0.00 0.00 0.00; Al -1.45 -0.74 -2.06; Al 1.68 -0.70 -1.95; Al 0.14 1.71 -2.22; Al 0.12 -2.84 -1.12; Al -2.69 1.71 -2.20; Al 2.99 1.72 -2.26"}, "saddle of the descent by a hop": {"energy_over_the_terrace_site_eV": 1.323, "nearest_neighbours_A": "2 Al at 2.67", "distance_beyond_the_edge's_row_A": 1.01, "height_over_the_edge's_row_A": 1.7, "most_displaced_atom_of_the_slab": "Al, by 0.29 Å", "adatom's_Hirshfeld_moment_muB": 1.85, "cell's_moment_muB": 1.76, "change_in_the_work_function_eV": -0.75, "adatom's_rough_share_of_the_motion_along_the_path": 0.84, "atoms_around_the_adatom_A": "Zr 0.00 0.00 0.00; Al 1.69 0.67 -1.96; Al -1.69 0.67 -1.96; Al 0.00 2.87 -2.20; Al 1.39 -1.52 -3.62; Al -1.40 -1.52 -3.63"}, "saddle of the descent by exchange": {"energy_over_the_terrace_site_eV": 0.199, "nearest_neighbours_A": "1 Al at 2.55, 1 Al at 2.77, 1 Al at 2.86, 1 Al at 3.01", "distance_beyond_the_edge's_row_A": -1.79, "height_over_the_edge's_row_A": 1.84, "most_displaced_atom_of_the_slab": "Al, by 0.49 Å", "adatom's_Hirshfeld_moment_muB": 0.41, "cell's_moment_muB": 0.43, "change_in_the_work_function_eV": -0.64, "adatom's_rough_share_of_the_motion_along_the_path": 0.58, "atoms_around_the_adatom_A": "Zr 0.00 0.00 0.00; Al 0.75 0.25 -2.42; Al -0.90 -2.18 -1.44; Al -2.19 0.20 -1.82; Al 1.92 -1.94 -1.27; Al -0.75 2.55 -2.13; Al 3.48 0.29 -1.92; Al 2.09 2.65 -2.34"}, "site at the step's foot": {"energy_over_the_terrace_site_eV": -1.258, "nearest_neighbours_A": "1 Al at 2.72, 2 Al at 2.79, 1 Al at 2.81, 1 Al at 2.88", "distance_beyond_the_edge's_row_A": 2.52, "height_over_the_edge's_row_A": -0.12, "most_displaced_atom_of_the_slab": "Al, by 0.24 Å", "adatom's_Hirshfeld_moment_muB": 0.0, "change_in_the_work_function_eV": -0.38, "atoms_around_the_adatom_A": "Zr 0.00 0.00 0.00; Al -1.29 0.39 -2.36; Al 1.62 0.31 -2.24; Al 0.24 -2.12 -1.81; Al -1.31 2.46 -0.38; Al 1.59 2.38 -0.34; Al -2.54 -1.96 -1.60; Al 0.18 2.75 -2.80; Al 3.03 -2.05 -1.73"}, "saddle along the step's foot": {"energy_over_the_terrace_site_eV": -0.954, "nearest_neighbours_A": "1 Al at 2.61, 1 Al at 2.79, 2 Al at 2.83", "distance_beyond_the_edge's_row_A": 2.73, "height_over_the_edge's_row_A": -0.26, "most_displaced_atom_of_the_slab": "Al, by 0.46 Å", "adatom's_Hirshfeld_moment_muB": 0.0, "change_in_the_work_function_eV": -0.37, "adatom's_rough_share_of_the_motion_along_the_path": 0.7, "atoms_around_the_adatom_A": "Zr 0.00 0.00 0.00; Al 0.00 0.71 -2.51; Al 0.00 2.77 -0.36; Al 1.41 -1.88 -1.58; Al -1.41 -1.88 -1.58; Al 2.72 0.51 -1.88; Al -2.72 0.51 -1.89; Al 2.78 2.64 -0.22; Al -2.78 2.64 -0.22"}, "rearranged structure": {"energy_over_the_terrace_site_eV": -2.377, "nearest_neighbours_A": "1 Al at 2.82, 1 Al at 2.83, 2 Al at 2.86, 1 Al at 2.87, 1 Al at 2.89, 1 Al at 2.90, 1 Al at 2.95", "distance_beyond_the_edge's_row_A": 0.13, "height_over_the_edge's_row_A": 0.01, "most_displaced_atom_of_the_slab": "Al, by 2.87 Å, with its neighbours 1 Al at 2.66, 1 Al at 2.69, 1 Al at 2.70, 1 Al at 2.76, 1 Zr at 2.83 Å", "adatom's_Hirshfeld_moment_muB": 0.0, "change_in_the_work_function_eV": -0.09, "atoms_around_the_adatom_A": "Zr 0.00 0.00 0.00; Al -1.32 0.41 -2.46; Al 1.59 -2.32 0.29; Al 0.13 -2.07 -1.97; Al -1.32 2.48 -0.51; Al -2.86 0.21 0.03; Al 1.51 0.37 -2.43; Al 1.51 2.43 -0.48; Al 2.94 0.06 -0.03; Al -2.63 -1.99 -1.71; Al 0.12 2.78 -2.93; Al 3.08 -2.06 -1.94"}}, "clean_surface": {"work_function_eV": {"r²SCAN+rVV10": 4.23, "PBEsol": 4.17, "RPBE": 4.04}}, "free_atom": {"moment_muB": {"r²SCAN+rVV10": 4.0, "PBEsol": 4.0, "RPBE": 2.0}, "note": "Each is that method's lowest state, while the real atom has 2 unpaired electrons (by ASE's table)."}, "notes_on_the_results": {"doubts": ["The search met a structure in which the atom has gone beneath the surface, or displaced or reacted with its atoms, and which is 1.12 eV lower in r²SCAN+rVV10. So any barriers are those of a metastable adatom. In r²SCAN+rVV10 that structure is the exchange's end."]}, "run_times": ["r²SCAN+rVV10 relaxation of a bulk metal in the DFT code (1 atoms): 7 s on 8 vCPUs (AMD EPYC).", "r²SCAN+rVV10 relaxation of a clean slab (80 atoms): 116 s on 16 vCPUs (AMD EPYC).", "search for sites and paths on the learned potential PET-MAD-S v1.6.0 (81 atoms): 687 s on 8 vCPUs (AMD EPYC).", "r²SCAN+rVV10 single points that steer the search in the DFT code, 9 runs (81 atoms): 11 to 20 s each on one H100.", "search for sites and paths on the learned potential PET-MAD-S v1.6.0, corrected to the DFT points so far, 4 runs (81 atoms): 219 to 1,510 s each on 8 vCPUs (AMD EPYC, Intel Xeon).", "r²SCAN+rVV10 points that settle a minimum, and its search for lower states, in the DFT code, 5 runs (81 atoms): 25 to 59 s each on one H100.", "r²SCAN+rVV10 points that settle a saddle, and its search for lower states, in the DFT code, 4 runs (81 atoms): 39 to 60 s each on one H100.", "r²SCAN+rVV10 single point of a clean slab, with the search for lower states, in the DFT code (80 atoms): 119 s on 16 vCPUs (AMD EPYC).", "r²SCAN+rVV10 states of a free atom in the DFT code (1 atoms): 291 s on 8 vCPUs (AMD EPYC).", "r²SCAN+rVV10 single points for the adatom's vibrations in the DFT code, 5 runs (81 atoms): 16 to 32 s each on one H100.", "PBEsol relaxation of a bulk metal in the DFT code (1 atoms): 5 s on 8 vCPUs (AMD EPYC).", "PBEsol relaxation of a clean slab, 2 runs (80 atoms): 12 to 68 s each on 16 vCPUs (AMD EPYC).", "PBEsol single point of a clean slab, with the search for lower states, in the DFT code (80 atoms): 74 s on 16 vCPUs (AMD EPYC).", "PBEsol states of a free atom in the DFT code (1 atoms): 100 s on 8 vCPUs (AMD EPYC).", "PBEsol points that settle a minimum, and its search for lower states, in the DFT code, 2 runs (81 atoms): 25 to 42 s each on one H100.", "PBEsol points that settle a saddle, and its search for lower states, in the DFT code, 4 runs (81 atoms): 38 to 74 s each on one H100.", "RPBE relaxation of a bulk metal in the DFT code (1 atoms): 6 s on 8 vCPUs (AMD EPYC).", "RPBE relaxation of a clean slab, 2 runs (80 atoms): 13 to 66 s each on 16 vCPUs (AMD EPYC).", "RPBE single point of a clean slab, with the search for lower states, in the DFT code (80 atoms): 107 s on 16 vCPUs (AMD EPYC).", "RPBE states of a free atom in the DFT code (1 atoms): 22 s on 8 vCPUs (AMD EPYC).", "RPBE points that settle a minimum, and its search for lower states, in the DFT code, 2 runs (81 atoms): 35 to 38 s each on one H100.", "RPBE points that settle a saddle, and its search for lower states, in the DFT code, 4 runs (81 atoms): 32 to 58 s each on one H100."]}